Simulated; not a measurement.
{"formula": "PtAsS", "space_group": "Pca2_1", "property": "band gap", "method": {"name": "HSE06, without phonons or spin–orbit coupling, but for the values that name the coupling", "program": "dft", "known_error": "In our tests HSE06 closed several narrow gaps, of up to 0.3 eV, and an optical one of 0.75 eV. A zero can also be false where the real crystal has a lower symmetry."}, "notes": ["The calculation keeps the crystal's symmetry, so it could miss a gap that needs orbitals or charges to order, or atoms to pair."], "caution": "The crystal's structure or ground state is in some doubt; see the notes after the results.", "values": {"band_gap_eV": 0.0, "band_gap_with_spin_orbit_eV": 0.0}, "structure": {"cell": {"a": 5.919, "b": 5.914, "c": 6.156}, "sites": [["Pt", "4a", -0.0034, 0.2481, 0], ["As", "4a", 0.1123, 0.8644, 0.1201], ["S", "4a", 0.1151, 0.3632, 0.4097]], "relaxed_in": "r²SCAN", "starting_structure": "a calculated one from the Alexandria database"}, "ground_state": {"method": "r²SCAN", "program": "dft", "energy_above_hull_meV_per_atom": 79, "band_gap_eV": 0.0, "band_gap_with_spin_orbit_eV": 0.0, "magnetic_order": "none"}, "notes_on_the_results": {"notes": ["When HSE06 is made self-consistent with spin–orbit coupling, there is still no gap.", "The remaining notes are on the crystal's structure and ground state.", "Another structure of this formula, one from the Materials Project in space group P2_13, lies 7 meV per atom below the crystal."]}, "run_times": {"this_property": ["HSE06 single point with band energies (12 atoms, 5×5×5 k-mesh, bands at 10 k-points): 2.0 min on 16 vCPUs (Intel Xeon).", "HSE06 single point (12 atoms, 5×5×5 k-mesh): 30 s on 16 vCPUs (AMD EPYC).", "r²SCAN+SOC single point with band energies (12 atoms, 128 k-points, with a search for the band edges over many further k-points): 90 s on 16 vCPUs (Intel Xeon).", "HSE06+SOC single point with band energies (12 atoms, 5×5×5 k-mesh, bands at 3 k-points): 8.5 min on 32 vCPUs (Intel Xeon).", "Together these used 5.6 vCPU-hours."]}}